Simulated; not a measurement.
{"formula": "AgNb2O6", "space_group": "P2_1/c", "property": "altermagnetism and spin splitting", "method": {"name": "r²SCAN", "program": "dft", "known_error": "Its classing of a given order agreed with a second analysis for all 137 antiferromagnets in our tests, so it is as sure as the calculated order and structure."}, "notes": ["In the calculated order, spins are opposed in all of the Ag–Ag pairs at 4.85 Å and in none at 4.87 Å. The real crystal's pattern can be another.", "The remaining notes are on the crystal's structure and ground state.", "r²SCAN can choose the wrong magnetic order, or give one to a crystal that really has none."], "caution": "The crystal's structure or ground state is in some doubt; see the notes after the results.", "structure": {"cell": {"a": 4.846, "b": 4.868, "c": 10.472, "beta": 115.19}, "sites": [["Ag", "2a", 0, 0, 0], ["Nb", "4e", 0.3241, -0.0115, 0.33], ["O", "4e", 0.0284, 0.1838, 0.8182], ["O", "4e", 0.3168, 0.679, 0.9968], ["O", "4e", 0.4128, 0.2548, 0.7004]], "relaxed_in": "r²SCAN", "starting_structure": "a calculated one from the Open Quantum Materials Database"}, "values": {"is_altermagnet": false, "largest_spin_moment_within_a_sphere_μB": 0.41, "best_other_order_less_best_altermagnet_meV_per_magnetic_atom": -32}, "ground_state": {"method": "r²SCAN", "program": "dft", "energy_above_hull_meV_per_atom": 53, "magnetic_order": "antiferromagnetic"}, "notes_on_the_results": {"notes": ["It isn't an altermagnet, since a translation takes one spin's atoms to the other's, which makes the two spins' bands the same at every k-point. Of the orders that were searched, the best altermagnet lies 32 meV per Ag higher. That compares the best order of each sort on the structure and k-points of the search's rougher runs, and so leaves out what each gains by relaxing.", "The remaining notes are on the crystal's structure and ground state.", "Without a U, the gap in r²SCAN of a compound with moments on an open d shell can be several times too narrow."]}}